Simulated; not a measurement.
{"formula": "FeRh4Pt5", "space_group": "Pmmm", "property": "relaxed structure and formation energy", "method": {"name": "r²SCAN", "program": "dft", "known_error": "On magnetic metals in our tests, it missed measured formation enthalpies by 0.08 eV per atom and volumes by 2% on average. Its competing phases and elements may have used any of our builds. Put on one zero, their energies agreed within 0.13 meV per atom in nine of ten, but about one magnetic run in fifty ended in another state."}, "notes": ["A learned potential took the relaxation's first steps, and DFT finished it. No distortion of lower symmetry was looked for, except any that an order of spins or orbitals brings, so the crystal may be unstable against one.", "The values with spin–orbit coupling rest on a further run, with no atom moved and the spins started along c. All the others leave it out.", "The hull is built from a list of measured and predicted phases of these elements, in the same method. Most of those were relaxed by a learned potential and then loosely by DFT, which in a few left the potential's cell as it was.", "In our tests the cohesive energies of 22 transition metals missed by 0.4 eV per atom on average, and a compound carries its elements' errors in proportion.", "The states at the Fermi level are averaged over about 0.1 eV.", "A label such as Rh1 counts that element's sites, in the structure's order.", "The formation energy is relative to ferromagnetic bcc Fe, fcc Rh and fcc Pt.", "Our list of phases has no other structure of this formula, so none was compared.", "r²SCAN puts the magnetic metals Cr, Fe and Co too low in energy beside many of their compounds, so one that has been made can seem unstable, most of all where that element is among its competing phases. In our tests, the formation energies of CoSb, Co₂P, Zr₂Co, HfCo₂, FeGe, FeSi and Cr₃Si lay about 0.1 to 0.2 eV per atom above measured ones, but those of Pt's alloys with Cr or Fe (CrPt₃, FePt, FePt₃ and Fe₃Pt) lay about as far below.", "The magnetic orders were compared without spin–orbit coupling, which is strong on Rh, and can change which is lowest.", "r²SCAN can give a metal moments that are too large, or that the real one lacks, and can choose the wrong order."], "caution": "Some of these results are doubtful; see the notes after them.", "values": {"formation_energy_eV_per_atom": -0.09, "energy_above_hull_meV_per_atom": 47, "cohesive_energy_eV_per_atom": 5.57, "band_gap_eV": 0.0, "states_at_fermi_level_per_eV_per_atom": 1.39, "unenhanced_sommerfeld_coefficient_mJ_per_K2_per_mol_of_atoms": 3.27, "density_g_per_cm3": 16.56, "volume_Å3_per_atom": 14.46, "magnetic_order": "ferromagnetic", "kind_of_order_is_decided_in_this_method": false, "net_moment_μB_per_formula_unit": 6.95, "formation_energy_with_spin_orbit_eV_per_atom": -0.093, "band_gap_with_spin_orbit_eV": 0.0, "states_at_fermi_level_with_spin_orbit_per_eV_per_atom": 1.48, "dimensions_of_bonding": 3, "is_polar": false, "nearest_neighbours_Å": {"Pt–Pt": 2.67, "Fe–Pt": 2.72, "Fe–Rh": 2.72, "Rh–Rh": 2.73}, "neighbours": {"Fe": "8 Pt at 2.72 Å, 2 Rh at 2.72 Å and 2 Fe at 2.73 Å [cuboctahedron]", "Rh1": "1 Fe at 2.72 Å, 3 Rh (2 at 2.73 and 1 at 2.76 Å) and 8 Pt (4 at 2.73 and 4 at 2.74 Å) [cuboctahedron]", "Rh2": "4 Rh (3 at 2.73 and 1 at 2.76 Å) and 8 Pt (4 at 2.73 and 4 at 2.75 Å) [cuboctahedron]", "Pt1": "4 Pt (2 at 2.73 and 2 at 2.77 Å) and 8 Rh at 2.73 Å [cuboctahedron]", "Pt2": "4 Pt (1 at 2.67, 2 at 2.73 and 1 at 2.74 Å), 4 Fe at 2.72 Å and 4 Rh at 2.74 Å [cuboctahedron]", "Pt3": "4 Pt (2 at 2.73, 1 at 2.74 and 1 at 2.77 Å) and 8 Rh (4 at 2.73 and 4 at 2.75 Å) [cuboctahedron]"}, "lowest_mixture_of_other_formulas": [{"formula": "Rh3Pt", "space_group": "I4/mmm", "share_of_atoms": 0.533, "formation_energy_eV_per_atom": -0.023, "structure_is_from": "the Materials Project"}, {"formula": "FePt3", "space_group": "Pm-3m", "share_of_atoms": 0.267, "formation_energy_eV_per_atom": -0.297, "structure_is_from": "the Materials Project"}, {"formula": "FePt5", "space_group": "Cmmm", "share_of_atoms": 0.2, "formation_energy_eV_per_atom": -0.225, "structure_is_from": "OQMD"}], "energy_above_that_mixture_meV_per_atom": 47}, "structure": {"cell": {"a": 2.727, "b": 3.872, "c": 13.698}, "sites": [["Fe", "1a", 0, 0, 0], ["Rh", "2q", 0, 0, 0.1987], ["Rh", "2q", 0, 0, 0.4005], ["Pt", "1h", 0.5, 0.5, 0.5], ["Pt", "2t", 0.5, 0.5, 0.0976], ["Pt", "2t", 0.5, 0.5, 0.2978]], "relaxed_in": "r²SCAN", "before_relaxation": {"source": "a calculated one from the Alexandria database", "space_group": "Pmmm", "cell": {"a": 2.755, "b": 3.889, "c": 13.778}, "sites": [["Fe", "1a", 0, 0, 0], ["Rh", "2q", 0, 0, 0.1982], ["Rh", "2q", 0, 0, 0.3994], ["Pt", "1h", 0.5, 0.5, 0.5], ["Pt", "2t", 0.5, 0.5, 0.0964], ["Pt", "2t", 0.5, 0.5, 0.2974]]}}, "notes_on_the_results": {"notes": ["The magnetic order is undecided, since the lowest states are too close to rank with confidence."]}, "run_times": {"relaxation_and_ground_state": ["The learned potential PET-OMat, first guess at the structure, which DFT may not use (10 atoms): 12 s on 4 vCPUs (AMD EPYC).", "r²SCAN single point, 6 runs (10 atoms): from 16 s (280 k-points, light settings) to 43 s (280 k-points, spin-polarised, light settings) on 4 vCPUs (AMD EPYC), summing to 3.1 min.", "r²SCAN single point, 14 runs (spin-polarised): from 17 s (20 atoms, 140 k-points, light settings) to 78 s (40 atoms, 108 k-points, light settings) on 16 vCPUs, summing to 7.8 min.", "r²SCAN relaxation, 6 runs (spin-polarised): from 27 s (10 atoms, 252 k-points, 5 steps) to 2.7 min (40 atoms, 84 k-points, 7 steps) on 16 vCPUs (AMD EPYC), summing to 6.5 min.", "r²SCAN single point with band energies (10 atoms, 576 k-points, bands at 281 k-points, spin-polarised): 39 s on 16 vCPUs (AMD EPYC).", "r²SCAN single point with density of states (10 atoms, 144 k-points, 1,152-point k-mesh for the density of states, spin-polarised): 24 s on 16 vCPUs (AMD EPYC).", "r²SCAN+SOC single point with density of states (10 atoms, 144 k-points, 1,152-point k-mesh for the density of states): 53 s on 16 vCPUs (AMD EPYC).", "Together these used 4.6 vCPU-hours."]}}